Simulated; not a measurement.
{"formula": "Ca5Zn2Sb", "space_group": "I4/mcm", "property": "plasma frequency and Fermi velocity", "method": {"name": "r²SCAN", "program": "The DFT code and BoltzTraP2 26.3.1", "known_error": "In our tests on 28 metals, its plasma frequencies missed the measured ones by 13% in the median and were mostly too high, most of all in the magnets Fe and FeSn, at 1.7 and 2.6 times the measured."}, "notes": ["BoltzTraP2 interpolated the bands from 301 irreducible k-points. The sums over the Fermi surface are at 300 K, without spin–orbit coupling. The plasma frequency is Drude's, unscreened. All electrons are taken to have one mean free path λ, which isn't calculated. Correlations that make electrons heavier are left out.", "These are the figures of the magnetic order that is given, and can change much with that order."], "caution": "The crystal's structure or ground state is in some doubt; see the notes after the results.", "structure": {"cell": {"a": 7.927, "c": 14.968}, "sites": [["Ca", "4c", 0, 0, 0], ["Ca", "16l", 0.1716, 0.6716, 0.1433], ["Zn", "8h", 0.3864, 0.8864, 0], ["Sb", "4a", 0, 0, 0.25]], "relaxed_in": "r²SCAN", "starting_structure": "a calculated one from the Alexandria database"}, "values": {"plasma_frequency_eV": 2.52, "rms_fermi_velocity_1e5_m_per_s": 3.23, "resistivity_times_mean_free_path_1e-16_ohm_m2": 28.5, "lowest_plasma_frequency_eV": 1.72, "highest_plasma_frequency_eV": 2.83, "resistivity_times_mean_free_path_along_best_axis_1e-16_ohm_m2": 24.2, "resistivity_times_mean_free_path_along_worst_axis_1e-16_ohm_m2": 44.5, "spin_polarisation_of_current_percent": -22}, "ground_state": {"method": "r²SCAN", "program": "dft", "energy_above_hull_meV_per_atom": 24, "magnetic_order": "ferromagnetic", "kind_of_order_is_decided_in_this_method": false}, "notes_on_the_results": {"notes": ["The plasma frequency is 2.83 eV in the ab plane and 1.72 along c, with a root mean square of 2.52.", "The resistivity times λ is 24.2 × 10⁻¹⁶ Ω m² in the ab plane and 44.5 along c, with a harmonic mean of 28.5.", "The mean plasma frequency is 1.57 eV for the majority spin and 1.96 eV for the minority spin, which add in squares. In these sums the two spins have 0.47 and 0.21 states per eV and atom, with root-mean-square velocities of 2.42 and 4.58 × 10⁵ m/s. With one relaxation time, the current's spin polarisation is 22%, in favour of the minority spin.", "The remaining notes are on the crystal's structure and ground state.", "The magnetic order is undecided, since the lowest states are too close to rank with confidence. DFT often gives a metal weak moments that the real one lacks, so this one's may not be real."]}, "run_times": {"this_property": ["r²SCAN single point with band energies, 7 runs (16 atoms, 200 k-points, spin-polarised): from 19 s (bands at 22 k-points) to 2.0 min (bands at 320 k-points) on 16 vCPUs (AMD EPYC), summing to 9.4 min.", "BoltzTraP2, band interpolation and Boltzmann transport, 4 runs (16 atoms, 15 bands): from 4 s (114 irreducible k-points) to 5 s (301 irreducible k-points) on 4 vCPUs (AMD EPYC), summing to 19 s.", "Together these used 2.5 vCPU-hours."]}}